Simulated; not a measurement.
{"formula": "SrZnB2O5", "space_group": "C2", "property": "piezoelectric response", "method": {"name": "r²SCAN, from the Berry phases and stresses of strained cells, the Born charges and the vibrations at Γ, at 0 K", "program": "dft", "known_error": "In our tests of r²SCAN on three crystals like wurtzite, d₃₃ was 2 to 20% from the measured one, and a soft crystal's coefficients, or those whose electrons' and atoms' parts largely cancel, can be much further off."}, "notes": ["The coefficients are the independent ones of one domain, in Voigt's notation, with x along a and y in the plane of a and b. e is for a held strain, and d for a free crystal. Both change sign in the inverted crystal.", "The remaining notes are on the crystal's structure and ground state.", "The gap in r²SCAN is typically 20 to 30% too narrow, by our tests."], "structure": {"cell": {"a": 6.214, "b": 9.062, "c": 3.816, "beta": 98.05}, "sites": [["Sr", "2a", 0, 0, 0], ["Zn", "2b", 0, 0.4157, 0.5], ["B", "4c", 0.1789, 0.7046, 0.3702], ["O", "2b", 0, 0.7716, 0.5], ["O", "4c", 0.1991, 0.2922, 0.8123], ["O", "4c", 0.226, 0.5591, 0.4235]], "relaxed_in": "r²SCAN", "starting_structure": "a calculated one, made by putting other elements into a structure from the Materials Project or the Crystallography Open Database and relaxing it with the learned potential PET-OMat"}, "values": {"largest_longitudinal_e_C_per_m2": 0.75, "largest_longitudinal_d_pC_per_N": 9.5, "largest_shear_d_pC_per_N": 21.8, "size_of_hydrostatic_d_pC_per_N": 2.2, "largest_longitudinal_g_mV_m_per_N": 126, "largest_thickness_coupling_k2_percent": 4.2, "largest_shear_thickness_coupling_k2_percent": 9.8, "largest_clamped_film_e31f_C_per_m2": 0.71, "largest_harvesting_figure_GPa": 7.7, "e_C_per_m2": {"e14": -0.04, "e16": 0.02, "e21": -0.08, "e22": -0.75, "e23": 0.0, "e25": -0.15, "e34": 0.2, "e36": -0.34}, "d_pC_per_N": {"d14": -3.4, "d16": 1.0, "d21": -1.5, "d22": -5.1, "d23": 4.3, "d25": -4.2, "d34": 19.2, "d36": -11.3}, "elastic_constants_GPa": {"C11": 167, "C12": 36.0, "C13": 56.6, "C22": 160, "C23": 38.2, "C33": 74.1, "C44": 14.4, "C55": 40.6, "C66": 40.7, "C15": -25.7, "C25": 11.2, "C35": 9.2, "C46": 6.4}}, "ground_state": {"method": "r²SCAN", "program": "dft", "energy_above_hull_meV_per_atom": 23, "magnetic_order": "none"}, "notes_on_the_results": {"notes": ["The longitudinal e is largest in size along b, at −0.75 C/m². Of that, +0.24 comes from the electrons with the atoms held, and −0.99 from the atoms' shifts, to which the vibration at 108 cm⁻¹ (60% Sr, 26% Zn and 12% O, by kinetic energy) gives −0.85.", "A plate's most nearly longitudinal thickness vibration has a coupling k² of up to 4.2%, with the plate's normal along b. Along it, the static permittivity with the cell held is 9.0, and the stiffness against stretching is 160 GPa. A shear thickness vibration's k² is up to 9.8%, with the normal along (x, y, z) = (−0.38, 0.00, 0.92). Its motion is along (x, y, z) = (0.00, 1.00, 0.00), with an e of 0.31 C/m² in size and a stiffness at zero field of 13.7 GPa. The static permittivity along that normal is 7.3.", "In a film that its substrate holds in the plane, the transverse coefficient e₃₁,f, which is the charge on its faces for a stretch in the plane, is up to 0.71 C/m² in size, with the film's normal along (x, y, z) = (−0.22, 0.31, 0.93). With that normal, e₃₁,f is −0.71 C/m² for a stretch along (x, y, z) = (0.46, 0.87, −0.18), against −0.07 for one across that. Of the −0.71, +0.43 comes from the electrons with the atoms held, and −1.14 from the atoms' shifts. The harvesting figure e₃₁,f²/ε is up to 7.7 GPa, with the normal along (x, y, z) = (−0.16, 0.30, 0.94), where the film's relative permittivity is 7.4.", "In size, the largest longitudinal d is 9.5 pC/N, along (x, y, z) = (−0.28, 0.53, 0.80). The largest voltage coefficient g of a plate with electrodes on its faces, which is d over the free crystal's permittivity, both along its normal, is 126 mV m/N, along (x, y, z) = (−0.25, 0.51, 0.82). The largest shear coefficient of any cut is 21.8 pC/N in size, with the field along (x, y, z) = (−0.33, 0.00, 0.94), and the shear in a plane that contains the field. The hydrostatic coefficient, which is the polarisation that an equal pressure on all sides gives, is 2.2 pC/N in size. For a field along the polar axis, in whichever sense gives the larger result, the least of the three principal strain coefficients is −5.0 pC/N."]}, "run_times": {"this_property": ["r²SCAN DFPT Γ-point phonons, permittivity and Born charges with their ground state (9 atoms, 96 k-points, further k-points of its own for the field's response): 58 s on 4 vCPUs (Intel Xeon).", "r²SCAN single point with Berry-phase polarisation, 9 runs (9 atoms, 175 k-points): 8 to 24 s each on 4 vCPUs, summing to 2.1 min.", "Together these used 12 vCPU-minutes."]}}